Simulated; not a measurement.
{"formula": "CaIrO4", "space_group": "P2_1", "property": "orbital make-up of the electronic states", "method": {"name": "r²SCAN, with Löwdin's projections of the states", "program": "our DFT code", "known_error": "In our tests on 61 crystals, our DFT code and VASP agreed within 0.05 eV on a centre and 1 point on a share nine times in ten, but another choice of orbitals often changes a share by 10 to 60% of itself, and typically moves a centre by 0.1 eV, or by 0.3 for an early metal's d and 0.7 for a metal's p."}, "notes": ["Our DFT code projects the states on free atoms' orbitals, made orthogonal by Löwdin's method, and our own script averages over energy, so counts and shares are approximate.", "A shell's centre is the mean energy of the middle 80% of its filled states, over all its element's atoms, and its marks are the means around their 10% and 90% points. Its count includes its share of the bonds, so a formally empty shell has one too.", "What a shell has below the lowest energy that is counted, as in the 2s bands of N, O and F, is left out, so its count can be short.", "Energies are from the Fermi level, and states are counted down to −12 eV. A shell may have gaps between its marks, so its centre is a mean and needn't be a level. Weight in a distant band can pull a mark far out, and the centre too.", "Densities of states are of both spins, and are converged to about 5%, except beside narrow peaks and in dips. Those at the Fermi level are averaged over about 0.1 eV, so beside a steep edge they take in its tail.", "The rest of the states lies in shells that aren't named, such as most elements' outer s, or in no orbital, as between the atoms. Most metals' empty p shells aren't projected on, so their neighbours' counts and shares take in part of that weight.", "The empty d shell of Ca is projected on for the shares, and not for the counts.", "The d shell of Ca is wide enough to take in part of the neighbours' states, so its weight at the Fermi level can be too high.", "These states are calculated without spin–orbit coupling, which would split Ir 5d.", "The remaining notes are on the crystal's structure and ground state.", "The ground state's two gaps alone don't show whether spin–orbit coupling has inverted the bands.", "Without a U, r²SCAN can turn an insulating oxide or halide with moments into a metal.", "The magnetic orders were compared without spin–orbit coupling, which is strong on Ir, and can change which is lowest.", "r²SCAN can give a metal moments that are too large, or that the real one lacks, and can choose the wrong order."], "values": {"filled_shells": {"Ir 5d": {"electrons_per_atom": 6.1, "centre_eV": -4.96, "lower_mark_eV": -7.5, "upper_mark_eV": -0.6}, "O 2p": {"electrons_per_atom": 4.9, "centre_eV": -3.35, "lower_mark_eV": -6.7, "upper_mark_eV": -1.1}}, "states_at_the_fermi_level_per_eV_per_atom": 0.089, "mean_states_per_eV_per_atom_in_ranges_from_the_fermi_level": {"−1.5 to 0 eV": 0.44, "−0.3 to 0 eV": 0.46, "0 to 0.3 eV": 0.11, "0 to 1.5 eV": 0.33}, "shares_at_the_fermi_level_percent": {"O 2p": 59, "Ir 5d": 38, "Ca 3d": 2, "the rest": 2}, "states_at_the_fermi_level_per_eV_per_atom_of_its_element": {"Ca 3d": 0.009, "Ir 5d": 0.2, "O 2p": 0.078}}, "structure": {"cell": {"a": 5.321, "b": 4.9, "c": 5.745, "beta": 101.85}, "sites": [["Ca", "2a", 0.2465, 0, 0.0669], ["Ir", "2a", 0.2476, 0.5595, 0.5004], ["O", "2a", 0.0223, 0.8693, 0.3821], ["O", "2a", 0.1442, 0.4233, 0.1905], ["O", "2a", 0.3532, 0.7062, 0.8019], ["O", "2a", 0.4802, 0.2556, 0.6161]], "relaxed_in": "r²SCAN", "starting_structure": "a calculated one from the Alexandria database"}, "ground_state": {"method": "r²SCAN", "program": "our DFT code", "energy_above_hull_meV_per_atom": 53, "magnetic_order": "antiferromagnetic"}, "notes_on_the_results": {"notes": ["Within 1.5 eV of the Fermi level the density of states, per eV and atom and averaged over about 0.1 eV, is highest (0.88) at +1.00 eV. It stays above half of that from +0.88 to +1.28 eV. Within 1.5 eV of the Fermi level it is lowest (0.000) at the upper end of that range.", "The remaining notes are on the crystal's structure and ground state.", "The crystal's relaxation began in space group P2_1/c with 12 atoms in the primitive cell, and didn't keep that symmetry."]}, "run_times": {"this_property": ["Our DFT code, r²SCAN single point with density of states, 2 runs (24 atoms, 196 k-points, 1,092-point k-mesh for the density of states, spin-polarised): 3.4 to 4.4 min each on 16 vCPUs (Intel Xeon).", "Of these, the runs added for the analysis of the shells (methods run: r²SCAN) used 70 vCPU-minutes.", "Of these, the runs added for the analysis of the Fermi level (methods run: r²SCAN) used 54 vCPU-minutes.", "A calculation may also rest on runs that weren't added for it."]}}